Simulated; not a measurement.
{"formula": "Lu2O3", "space_group": "Ia-3", "property": "the elastic constants, and the bulk, shear and Young's moduli", "method": {"name": "small strains, starting from the crystal as relaxed in r²SCAN", "program": "VASP 6.6.1", "run_in": "r²SCAN", "as_run": ["VASP strained the relaxed crystal, in r²SCAN."], "in_general": "The cell is strained slightly along each independent direction, its atoms are relaxed, and the elastic constants are read from the stresses, in the ground state's own method and magnetic order. The moduli are Hill's means for a dense polycrystal at 0 K. They say how a perfect crystal gives at first, and nothing of when it yields or breaks. Our DFT code, VASP or ABINIT gives the forces and stresses, and our own scripts fit the constants to them. Outside our DFT code they also relax the atoms, and they correct VASP's stress for its cutoff."}, "notes": ["VASP strained the relaxed crystal, in r²SCAN."], "structure": {"cell": {"a": 10.39}, "sites": [["Lu", "8a", 0, 0, 0], ["Lu", "24d", 0.2832, 0, 0.25], ["O", "48e", 0.0974, 0.1416, 0.63]], "relaxed_in": "r²SCAN", "starting_structure": "a published one from the Crystallography Open Database, whose coordinates are uncertain"}, "values": {"bulk_modulus_in_GPa": 155, "shear_modulus_in_GPa": 74, "Young's_modulus_in_GPa": 192}, "notes_on_the_results": {"notes": ["Elastic constants in GPa (atoms relaxed under strains of about 1%): C₁₁ = 239, C₁₂ = 114, C₄₄ = 83.2.", "A polycrystal, by Hill's mean: bulk modulus 155 GPa, shear modulus 74.2 GPa, Young's modulus 192 GPa, Poisson's ratio 0.29."]}, "run_times": {"this_calculation": ["The learned potential PET-OMat, finite-difference Hessian to precondition DFT's relaxation, 3 runs (40 atoms): 9 to 16 s each on 4 vCPUs, summing to 40 s.", "VASP, r²SCAN relaxation in a fixed cell for the elastic constants, 2 runs (40 atoms, 32 k-points, 3 steps): 59 to 62 min each on 32 vCPUs.", "VASP, r²SCAN relaxation in a fixed cell for the elastic constants (40 atoms, 32 k-points, 2 steps): 58 min on 16 vCPUs (AMD EPYC).", "Together these used 80 vCPU-hours."]}}